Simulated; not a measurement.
{"formula": "Sc(TeO3)F", "space_group": "Pnna", "property": "spin–orbit splittings at the band edges", "method": {"name": "r²SCAN with spin–orbit coupling", "program": "dft", "known_error": "In our tests on 11 semiconductors with no atom heavier than tellurium, r²SCAN's split-off energies were typically 5% under the measured ones (in Carrier and Wei, arXiv:cond-mat/0403409), while its gaps are usually too narrow, and its spin splittings have had only one test against measurement (Sakano et al., arXiv:1205.3005)."}, "notes": ["The bands, and so the gap, were made self-consistent with spin–orbit coupling, with no atom moved.", "The crystal has an inversion, which with time reversal keeps every level twofold, so no band's spins are split.", "Coordinates of k are in the reciprocal axes of the conventional cell.", "The remaining notes are on the crystal's structure and ground state.", "The gap in r²SCAN is typically 20 to 30% too narrow, by our tests."], "values": {"r²SCAN_gap_without_the_coupling_eV": 3.74, "r²SCAN_gap_with_the_coupling_eV": 3.72, "valence_top_at": "zone-boundary point k = (0, 0.5, 0.5)", "conduction_bottom_at": "Γ", "valence_spin_splitting_meV": 0, "valence_spin_splitting_coefficient_α_eV_Å": 0, "conduction_spin_splitting_meV": 0, "conduction_spin_splitting_coefficient_α_eV_Å": 0}, "structure": {"cell": {"a": 5.796, "b": 22.125, "c": 5.538}, "sites": [["Sc", "4c", 0.25, 0, 0.1776], ["Sc", "4d", 0.072, 0.25, 0.25], ["Te", "8e", 0.2067, 0.6076, 0.8046], ["O", "8e", 0.0455, 0.1606, 0.3508], ["O", "8e", 0.0561, 0.5505, 0.5948], ["O", "8e", 0.1367, 0.5608, 0.0749], ["F", "8e", 0.1849, 0.7315, 0.5019]], "relaxed_in": "r²SCAN", "starting_structure": "a measured one from the Crystallography Open Database"}, "ground_state": {"method": "r²SCAN", "program": "dft", "energy_above_hull_meV_per_atom": 0, "magnetic_order": "none"}, "notes_on_the_results": {"notes": ["Without the coupling, neither edge is a threefold level that lies clear of the other bands, so no split-off energy is given."]}, "run_times": {"this_property": ["r²SCAN+SOC single point with band energies (48 atoms, 18 k-points, with a search for the band edges over many further k-points): 61 s on 16 vCPUs (AMD EPYC)."]}}